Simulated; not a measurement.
{"formula": "Cu2O(SO4)", "space_group": "C2/m", "property": "relaxed structure and ground state", "method": {"name": "RPBE", "program": "dft", "in_general": "The crystal is relaxed with density functional theory in a plane-wave PAW code, using RPBE, a GGA functional, with spin. DFT starts from a learned potential's guess (PET-MAD or PET-OMat) where that lies near the starting structure, and from the starting structure too where the guess goes far. A few collinear magnetic orders are tried wherever a moment survives, and the relaxation keeps the starting symmetry unless such an order lowers it. All this is at 0 K, for perfectly ordered crystals, without zero-point energy, spin–orbit coupling, a Hubbard U or long-range dispersion forces."}, "caution": "Some of these results are doubtful; see the notes after them.", "structure": {"cell": {"a": 9.753, "b": 6.557, "c": 8.222, "beta": 125.52}, "sites": [["Cu", "4e", 0.25, 0.25, 0], ["Cu", "4i", 0.0832, 0, 0.2156], ["S", "4i", 0.4007, 0, 0.6807], ["O", "4i", 0.1492, 0, 0.0162], ["O", "4i", 0.3112, 0, 0.4589], ["O", "4i", 0.2878, 0, 0.7439], ["O", "8j", 0.014, 0.3107, 0.7585]], "relaxed_in": "RPBE", "starting_structure": "a measured one from the Crystallography Open Database", "before_relaxation": {"space_group": "C2/m", "cell": {"a": 9.37, "b": 6.319, "c": 7.639, "beta": 122.34}, "sites": [["Cu", "4e", 0.25, 0.25, 0], ["Cu", "4i", 0.0721, 0, 0.2182], ["S", "4i", 0.3976, 0, 0.6843], ["O", "4i", 0.1514, 0, 0.0217], ["O", "4i", 0.2947, 0, 0.4593], ["O", "4i", 0.2962, 0, 0.7768], ["O", "8j", 0.0084, 0.3094, 0.7502]]}}, "values": {"volume_Å3_per_atom": 13.37, "density_g_per_cm3": 3.71, "formation_energy_eV_per_atom": -0.771, "band_gap_eV": 0.37, "least_direct_gap_eV": 0.4, "magnetic_order": "antiferromagnetic", "net_spin_moment_μB_per_formula_unit": 0.0, "largest_atomic_spin_moment_μB": 0.53}, "measured": ["Measured at an unlisted temperature: a = 9.370 Å, b = 6.319 Å, c = 7.639 Å and β = 122.34° (Effenberger, Monatshefte für Chemie - Chemical Monthly, 1985; COD 9009694). The relaxed volume is 12.0% larger. In the measured cell, the relaxed fractional coordinates put every atom within 0.22 Å of its measured place."], "notes_on_the_results": {"notes": ["Relaxed Cu₂O(SO₄): space group C2/m, 16 atoms in the primitive cell, 13.37 Å³ per atom, 3.71 g/cm³", "Neighbours: Cu1 has 4 O (2 at 1.96 and 2 at 2.02 Å) [CuO₄ square, angles 84 to 96°]. Cu2 has 5 O (2 at 1.94, 1 at 2.08 and 2 at 2.31 Å) [distorted CuO₅ trigonal bipyramid]. S has 4 O (1 at 1.46, 1 at 1.50 and 2 at 1.53 Å). O1 has 4 Cu (1 at 1.94, 2 at 1.96 and 1 at 2.08 Å). O2 has 1 S at 1.50 Å and 1 Cu at 1.94 Å (S–O–Cu 140°). O3 has 1 S at 1.46 Å. O4 has 1 S at 1.53 Å and 2 Cu at 2.02 and 2.31 Å. The shortest Cu–Cu distance is 2.92 Å.", "Formation energy: −0.771 eV per atom, from fcc Cu (space group Fm-3m), orthorhombic S₈ (space group Fddd) and O₂ molecules.", "Magnetism: antiferromagnetic, with no net moment. Spins are parallel out to 2.92 Å, and opposed in half of the Cu1–Cu2 pairs at 3.11 Å and in all of the Cu1–Cu1 pairs at 3.28 Å. The spins form (010) layers 1.6 Å apart, two up and two down. The moments within atomic spheres, whose radii are about 0.4 of each atom's shortest bond and so grow with it, are Cu1 ±0.47, Cu2 ±0.53, O1 ±0.23, O4 ±0.03 μB.", "This is the lowest state found from 20 collinear starts. On the structure relaxed from parallel spins, rougher runs with fewer k-points give the states these energies in meV per Cu, by the share of pairs that are opposed: none of Cu2–Cu2 at 2.92 Å, half of Cu1–Cu2 at 3.11 Å, none of Cu1–Cu1 at 4.89 Å and none of Cu2–Cu2 at 5.04 Å, −7.9; this order (none of Cu2–Cu2 at 2.92 Å, half of Cu1–Cu2 at 3.11 Å, none of Cu1–Cu1 at 4.89 Å and all of Cu2–Cu2 at 5.04 Å), −7.5; all of Cu2–Cu2 at 2.92 Å, half of Cu1–Cu2 at 3.11 Å, all of Cu1–Cu1 at 4.89 Å and none of Cu2–Cu2 at 5.04 Å, −1.7; none of Cu2–Cu2 at 2.92 Å, all of Cu1–Cu2 at 3.11 Å, none of Cu1–Cu1 at 4.89 Å and none of Cu2–Cu2 at 5.04 Å, 0. With each relaxed and with the full k-points, this state lies 10.4 meV per Cu below the state that parallel spins led to. The order that is lowest in the list has no final run to set against this one, so the pattern of the opposed spins is in doubt. Some spins of a parallel start turned over by themselves, so there is no relaxed parallel state to compare with. The list leaves out further states, from −1.2 up. In the list, the state at 0 is a metal.", "This order shifts atoms by up to 0.02 Å, which is averaged out in the structure above.", "Band gap (RPBE): 0.37 eV, indirect. The least direct gap is 0.40 eV. That is in the zone of the magnetic cell, which is twice as large as the crystal's primitive cell and folds its bands."], "on_the_method": {"caveats": ["The order that is lowest in the list has no final run to set against this one, so the pattern of the opposed spins is in doubt."]}}, "run_times": {"this_calculation": ["RPBE single point (16 atoms, 48 k-points, spin-polarised): 28 s on 4 vCPUs (Intel Xeon).", "RPBE relaxation, 6 runs (spin-polarised): from 11 s (16 atoms, 180 k-points, 2 steps) to 27 s (16 atoms, 180 k-points, 10 steps) on 16 vCPUs, summing to 2.1 min.", "RPBE single point, 9 runs (16 atoms, light settings): from 9 s (100 k-points) to 29 s (100 k-points, spin-polarised) on 4 vCPUs (Intel Xeon), summing to 2.5 min.", "RPBE single point, 17 runs (spin-polarised): from 5 s (32 atoms, 48 k-points, light settings) to 60 s (32 atoms, 216 k-points) on 16 vCPUs, summing to 4.2 min.", "RPBE single point with band energies, 2 runs (32 atoms, 216 k-points, spin-polarised): 62 s (bands at 30 k-points) and 2.0 min (bands at 88 k-points) on 16 vCPUs.", "Together these used 2.7 vCPU-hours."]}}